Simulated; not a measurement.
{"formula": "Na3PO3S", "space_group": "R3c", "property": "refractive index and optical absorption", "method": {"name": "r²SCAN by independent particles, moved to HSE06's gap, without excitons, local fields, phonons or spin–orbit coupling", "program": "dft", "known_error": "In our tests on 54 crystals with direct gaps over 1.2 eV, it missed the refractive index measured below the gap by 3% on average, while Abbe numbers were about a quarter too high, and absorption near the edge was often only half the measured."}, "notes": ["The remaining notes are on the crystal's structure and ground state.", "The gap in r²SCAN is typically 20 to 30% too narrow, by our tests."], "structure": {"cell": {"a": 8.388, "c": 11.722}, "sites": [["Na", "18b", 0.0032, 0.3151, 0], ["P", "6a", 0, 0, 0.2862], ["O", "18b", 0.0037, 0.1765, 0.8254], ["S", "6a", 0, 0, 0.1075]], "relaxed_in": "r²SCAN", "starting_structure": "a calculated one from the Materials Project"}, "values": {"refractive_index_at_long_wavelengths": 1.67, "electronic_permittivity": 2.79, "refractive_index_at_589_nm": 1.69, "refractive_index_at_589_nm_by_polarisation": {"across c": 1.66, "along c": 1.76}, "birefringence_at_long_wavelengths": 0.091, "birefringence_at_589_nm": 0.099, "abbe_number": 41, "onset_of_direct_absorption_at_1_per_μm_eV": 5.83, "onset_above_band_gap_eV": 0.38, "onset_of_direct_absorption_at_10_per_μm_eV": 6.71, "direct_absorption_at_589_nm_per_μm": 0, "efficiency_of_an_ideal_solar_cell_0.5_μm_thick_by_direct_absorption_percent": 0.0}, "ground_state": {"method": "r²SCAN", "program": "dft", "energy_above_hull_meV_per_atom": 0, "magnetic_order": "none"}, "notes_on_the_results": {"notes": ["Every transition is moved up by 0.74 eV, which makes the least direct gap 5.47 eV, as in HSE06. That is also its band gap, to within 0.02 eV.", "The transition across r²SCAN's least direct gap, at Γ, is forbidden or nearly so: its Kane energy 2|p|²/m is under 0.01 eV. The first transition at that point whose mean Kane energy is 1 eV or more lies 0.33 eV higher.", "Direct absorption that is under 1 per μm, but can still matter in a thick piece, begins at the least direct gap of 5.47 eV.", "Some polarisation reaches 1 per μm at 5.82 eV, and at 6.17 eV all of them do, a spread of 0.36 eV. By axis, it is first reached at 5.82 eV across c and 6.17 eV along c.", "Up to 12 eV, the mean ε₂, smoothed by 0.1 eV, has 6 peaks, of which the lowest in energy and the most prominent are 1.8 at 7.1 eV, 5.0 at 7.9 eV, 4.3 at 8.9 eV and 3.9 at 9.8 eV.", "The onsets share the error of HSE06's gap. In our tests on crystals other than halides to which it gave 4 to 6 eV, HSE06 missed 14 measured band gaps by 0.4 eV on average, nearly always too narrow, and 28 edges of absorption by as much, either way."]}, "run_times": {"this_property": ["HSE06 single point with band energies (16 atoms, 3×3×3 k-mesh, bands at 4 k-points): 21 s on 16 vCPUs (Intel Xeon).", "r²SCAN single point with independent-particle optics (16 atoms, 80 k-points, 107 bands, k·p interpolation between the k-points): 37 s on 4 vCPUs (Intel Xeon).", "r²SCAN single point with independent-particle optics (16 atoms, 80 k-points, 1 k-point for the optics, 32 empty bands): 16 s on 4 vCPUs (Intel Xeon).", "Together these used 9.1 vCPU-minutes."]}}